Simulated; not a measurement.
{"formula": "SrGa5", "space_group": "I4/mmm", "property": "relaxed structure and formation energy", "method": {"name": "r²SCAN", "program": "dft", "known_error": "On alloys and other crystals with few anions or none in our tests, it missed measured formation enthalpies by 0.05 eV per atom and volumes by 1.5% on average. Its competing phases and elements may have used any of our builds. Put on one zero, their energies agreed within 0.13 meV per atom in nine of ten, but about one magnetic run in fifty ended in another state."}, "notes": ["A learned potential took the relaxation's first steps, and DFT finished it. No distortion of lower symmetry was looked for, except any that an order of spins or orbitals brings, so the crystal may be unstable against one.", "The hull is built from a list of measured and predicted phases of these elements, in the same method. Most of those were relaxed by a learned potential and then loosely by DFT, which in a few left the potential's cell as it was.", "The states at the Fermi level are averaged over about 0.1 eV.", "A label such as Ga1 counts that element's sites, in the structure's order.", "The formation energy is relative to fcc Sr (ferromagnetic in r²SCAN, unlike the real metal; the moments lower that metal by about 8 meV per Sr atom) and α-Ga."], "structure": {"cell": {"a": 4.398, "c": 26.071}, "sites": [["Sr", "4e", 0, 0, 0.1497], ["Ga", "4d", 0, 0.5, 0.25], ["Ga", "4e", 0, 0, 0.3042], ["Ga", "4e", 0, 0, 0.4014], ["Ga", "8g", 0, 0.5, 0.047]], "relaxed_in": "r²SCAN", "before_relaxation": {"source": "a guess, made by putting other elements into another crystal's structure, and relaxing or resizing it with learned potentials", "space_group": "I4/mmm", "cell": {"a": 4.376, "c": 26.069}, "sites": [["Sr", "4e", 0, 0, 0.1483], ["Ga", "4d", 0, 0.5, 0.25], ["Ga", "4e", 0, 0, 0.3044], ["Ga", "4e", 0, 0, 0.4008], ["Ga", "8g", 0, 0.5, 0.0469]]}}, "values": {"formation_energy_eV_per_atom": -0.375, "energy_above_hull_meV_per_atom": 24, "cohesive_energy_eV_per_atom": 3.04, "band_gap_eV": 0.0, "states_at_fermi_level_per_eV_per_atom": 0.27, "unenhanced_sommerfeld_coefficient_mJ_per_K2_per_mol_of_atoms": 0.63, "density_g_per_cm3": 5.75, "volume_Å3_per_atom": 21.01, "magnetic_order": "none", "dimensions_of_bonding": 3, "is_polar": false, "nearest_neighbours_Å": {"Ga–Ga": 2.45, "Sr–Ga": 3.33}, "neighbours": {"Sr": "16 Ga at 3.33 to 3.46 Å", "Ga1": "8 Ga (4 at 2.61 and 4 at 3.11 Å) and 4 Sr at 3.42 Å [distorted cuboctahedron]", "Ga2": "5 Ga (1 at 2.53 and 4 at 2.61 Å) and 4 Sr at 3.33 Å", "Ga3": "5 Ga (1 at 2.53 and 4 at 2.58 Å) and 4 Sr at 3.38 Å", "Ga4": "7 Ga (1 at 2.45, 2 at 2.58 and 4 at 3.11 Å) and 2 Sr at 3.46 Å"}, "lowest_mixture_of_other_formulas": [{"formula": "SrGa4", "space_group": "I4/mmm", "share_of_atoms": 0.833, "formation_energy_eV_per_atom": -0.479, "structure_is_from": "the Materials Project"}, {"formula": "Ga", "share_of_atoms": 0.167}], "energy_above_that_mixture_meV_per_atom": 24}, "notes_on_the_results": {"notes": ["Learned potentials relaxed some other structures of this formula and put them higher, and DFT didn't calculate them. The nearest are in space groups P6/mmm and C2/m, and are estimated to lie about 140 and 145 meV per atom higher.", "The relaxed crystal is itself among the listed phases, one built by analogy with a form of YbGa₅.", "No moments survive from a start with parallel spins."]}, "run_times": {"relaxation_and_ground_state": ["The learned potential PET-MAD, first guess at the structure, which DFT may not use (12 atoms): 13 s on 4 vCPUs (AMD EPYC).", "r²SCAN single point, 4 runs (12 atoms): from 9 s (128 k-points, light settings) to 21 s (400 k-points) on 4 vCPUs (AMD EPYC), summing to 57 s.", "r²SCAN relaxation (12 atoms, 144 k-points, 5 steps): 9 s on 16 vCPUs (AMD EPYC).", "r²SCAN single point with band energies (12 atoms, 243 k-points, bands at 127 k-points): 14 s on 16 vCPUs (AMD EPYC).", "Together these used 11 vCPU-minutes."]}}